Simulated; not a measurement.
{"formula": "SrCa(CO3)2", "space_group": "Pmc2_1", "property": "effective masses", "method": {"name": "r²SCAN without spin–orbit coupling or phonons, as the bare bands' conductivity masses, averaged over each edge's carriers at 300 K", "program": "The DFT code and BoltzTraP2 26.3.1"}, "notes": ["A carrier's mass is the harmonic mean over directions.", "The distance to the next band is the least at one k-point, among the states within 0.1 eV of the edge.", "Coordinates of k are in the reciprocal axes of the conventional cell.", "The remaining notes are on the crystal's structure and ground state.", "The gap in r²SCAN is typically 20 to 30% too narrow, by our tests."], "caution": "Some of these results are doubtful; see the notes after them.", "values": {"electron_mass_mₑ": 1.1, "electron_masses_by_direction_mₑ": {"along c": 0.77, "along a": 0.83, "along b": 3.3}, "electron_density_of_states_mass_mₑ": 1.3, "effective_density_of_conduction_states_at_300_K_per_cm3": 3.7e+19, "conduction_bottom_at": "Γ", "distance_to_the_next_conduction_band_eV": 0.08, "hole_mass_mₑ": 4.5, "hole_masses_by_direction_mₑ": {"along a": 2.0, "along b": 10, "along c": 18}, "hole_density_of_states_mass_mₑ": 8.1, "effective_density_of_valence_states_at_300_K_per_cm3": 5.8e+20, "valence_top_at": "near k = (0, 0.33, 0)", "distance_to_the_next_valence_band_eV": 0.0}, "structure": {"cell": {"a": 5.246, "b": 6.392, "c": 7.344}, "sites": [["Sr", "2a", 0, 0.1115, 0], ["Ca", "2b", 0.5, 0.4824, 0.2946], ["C", "2a", 0, 0.414, 0.5834], ["C", "2b", 0.5, 0.0384, 0.3222], ["O", "2a", 0, 0.2437, 0.6702], ["O", "2b", 0.5, 0.1503, 0.881], ["O", "4c", 0.211, 0.4922, 0.0409], ["O", "4c", 0.2884, 0.1373, 0.2967]], "relaxed_in": "r²SCAN", "starting_structure": "a calculated one from the Materials Project"}, "ground_state": {"method": "r²SCAN", "program": "dft", "energy_above_hull_meV_per_atom": 3, "magnetic_order": "none"}, "notes_on_the_results": {"on_the_method": {"known_error": "We have no test on bands as narrow as its holes', whose masses depend strongly on the functional, and whose real carriers often hop as small polarons, while in our tests the electrons' masses of 12 semiconductors were 8% off HSE06's."}}, "run_times": {"this_property": ["r²SCAN single point with band energies, 5 runs (20 atoms, 54 k-points): from 11 s (bands at 54 k-points) to 49 s (bands at 320 k-points) on 16 vCPUs, summing to 2.2 min.", "r²SCAN single point with band energies (20 atoms, 54 k-points, bands at 1 k-point): 27 s on 4 vCPUs (Intel Xeon).", "BoltzTraP2, band interpolation and Boltzmann transport (20 atoms, 6 bands, 327 irreducible k-points): 4 s on 4 vCPUs (Intel Xeon).", "Together these used 37 vCPU-minutes."]}}